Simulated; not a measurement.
{"formula": "Ni6GaAs", "space_group": "P4/mmm", "property": "relaxed structure and formation energy", "method": {"name": "r²SCAN", "program": "dft", "known_error": "On alloys and other crystals with few anions or none in our tests, it missed measured formation enthalpies by 0.05 eV per atom and volumes by 1.5% on average. Its competing phases and elements may have used any of our builds. Put on one zero, their energies agreed within 0.13 meV per atom in nine of ten, but about one magnetic run in fifty ended in another state."}, "notes": ["A learned potential took the relaxation's first steps, and DFT finished it. No distortion of lower symmetry was looked for, except any that an order of spins or orbitals brings, so the crystal may be unstable against one.", "The hull is built from a list of measured and predicted phases of these elements, in the same method. Most of those were relaxed by a learned potential and then loosely by DFT, which in a few left the potential's cell as it was.", "In our tests the cohesive energies of 22 transition metals missed by 0.4 eV per atom on average, and a compound carries its elements' errors in proportion.", "The states at the Fermi level are averaged over about 0.1 eV.", "A label such as Ni1 counts that element's sites, in the structure's order."], "caution": "Some of these results are doubtful; see the notes after them.", "values": {"formation_energy_eV_per_atom": -0.222, "energy_above_hull_meV_per_atom": 27, "cohesive_energy_eV_per_atom": 4.43, "band_gap_eV": 0.0, "states_at_fermi_level_per_eV_per_atom": 0.55, "unenhanced_sommerfeld_coefficient_mJ_per_K2_per_mol_of_atoms": 1.29, "density_g_per_cm3": 9.31, "volume_Å3_per_atom": 11.07, "magnetic_order": "ferromagnetic", "kind_of_order_is_decided_in_this_method": false, "net_moment_μB_per_formula_unit": 0.39, "dimensions_of_bonding": 3, "is_polar": false, "nearest_neighbours_Å": {"Ni–As": 2.5, "Ni–Ga": 2.5, "Ni–Ni": 2.5}, "neighbours": {"Ni1": "8 Ni at 2.50 Å, 2 Ga at 2.50 Å and 2 As at 2.50 Å", "Ni2": "2 Ga at 2.50 Å, 8 Ni (6 at 2.50 and 2 at 2.51 Å) and 2 As at 2.50 Å", "Ga": "12 Ni at 2.50 Å [cuboctahedron]", "As": "12 Ni at 2.50 Å [AsNi₁₂ cuboctahedron]"}, "shortest_distances_of_other_pairs_Å": {"Ga–Ga": 3.53}, "lowest_mixture_of_other_formulas": [{"formula": "Ni5GaAs", "space_group": "P4/mmm", "share_of_atoms": 0.875, "formation_energy_eV_per_atom": -0.284, "structure_is_by_analogy": true}, {"formula": "Ni", "share_of_atoms": 0.125}], "energy_above_that_mixture_meV_per_atom": 27}, "structure": {"cell": {"a": 5.009, "c": 3.531}, "sites": [["Ni", "2e", 0, 0.5, 0.5], ["Ni", "4j", 0.2499, 0.2499, 0], ["Ga", "1b", 0, 0, 0.5], ["As", "1d", 0.5, 0.5, 0.5]], "relaxed_in": "r²SCAN", "before_relaxation": {"source": "a calculated one from the Alexandria database", "space_group": "P4/mmm", "cell": {"a": 5.068, "c": 3.578}, "sites": [["Ni", "2e", 0, 0.5, 0.5], ["Ni", "4j", 0.25, 0.25, 0], ["Ga", "1b", 0, 0, 0.5], ["As", "1d", 0.5, 0.5, 0.5]]}}, "notes_on_the_results": {"notes": ["The formation energy is relative to ferromagnetic fcc Ni, α-Ga and black As (not its usual form).", "The magnetic order is undecided, since the lowest states are too close to rank with confidence. DFT often gives a metal weak moments that the real one lacks, so this one's may not be real."]}, "run_times": {"relaxation_and_ground_state": ["The learned potential PET-OMat, first guess at the structure, which DFT may not use (8 atoms): 12 s on 4 vCPUs (AMD EPYC).", "r²SCAN single point, 11 runs: from 7 s (8 atoms, 350 k-points, light settings) to 39 s (8 atoms, 350 k-points, spin-polarised, light settings) on 4 vCPUs (AMD EPYC), summing to 3.4 min.", "r²SCAN single point (16 atoms, 192 k-points, spin-polarised, light settings): 11 s on 16 vCPUs (AMD EPYC).", "r²SCAN relaxation (8 atoms, 432 k-points, spin-polarised, 5 steps): 10 s on 16 vCPUs (AMD EPYC).", "r²SCAN single point with band energies (8 atoms, 980 k-points, bands at 249 k-points, spin-polarised): 19 s on 16 vCPUs (Intel Xeon).", "Together these used 25 vCPU-minutes."]}}